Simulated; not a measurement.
{"material": "amorphous SiO₂/largely crystalline HfO₂ with an oxide layer of 50% Mg and 50% Sr, at 10.9×10¹⁴ cations/cm²", "family": "thinner and thicker dipole layers between amorphous silica and largely crystalline hafnia", "design": {"dopant": "Mg", "codopant": "Sr", "share": 50, "cations": 12}, "added_cations_1e14_per_cm2": {"Mg": 5.44, "Sr": 5.44}, "method": "Learned potentials made this structure. NEP89 quenched the two films, and PET-MAD relaxed them, and then, with every mass set to 25 u, melted the middle of the stack at 5000 K, held it at 3200 K for 4.5 ps, cooled it to 1400 K in 9 ps and then to 100 K, and relaxed it. r²SCAN at 500 eV (PAW, Γ point, dipole correction) then relaxed it for up to 12 steps, towards 0.12 eV/Å. Atoms tagged 0 stayed where the potentials put them, and those tagged 2 moved as one body. The undoped stacks' and crystalline oxides' values were calculated beforehand in the DFT code, with the same PAW files. A threshold shift is the vacuum step of a blank, which is the same stack with a layer of HfO₂, less this stack's. The blank's layer has as many cations as this one. What HSE06 adds to the blank is taken from a blank with eight. No cell was tested for whether bonds still join the silica to the hafnia.", "check_against_measurements": "At this dose the method failed its check. With La, Al and Y, mean shifts from the blank were 0.37 V off, where predicting no shift gives 0.29, though the three came out in the measured order. From the stack with no layer, which wasn't the check's zero, they were 0.20 V off. The measured values were interpolated or scaled from other doses, and the other elements and quantities are unchecked at this one. Measured with Mg alone, in other stacks: −0.2 V (Ritzenthaler et al., ICICDT 2015) and −0.5 V (Sato et al., VLSI Symposium 2008), both at unknown doses. Measured with Sr alone, in other stacks: the most negative of five caps of unknown dose (Kirsch et al., Applied Physics Letters, 2008), whose shifts were 0.25 to 0.6 V in size (Sivasubramani et al., VLSI Symposium 2007).", "limits": "There is no silicon channel, gate metal or fixed charge, and the layer was put at the interface by hand. The potentials have no explicit long-range electrostatics. PET-MAD's energies favour large dipoles more than r²SCAN's do, so it probably exaggerates differences between layers. The slab's free faces can set its gap. The melt's height is fixed by an assumed volume for each oxide, which the added thickness mostly repeats.", "note": "This is one small glass. Its step scatters from glass to glass by 0.6 to 1.2 V, depending on the layer, so only the mean of many is a prediction. A state's shares are as the DFT code divides it among the atoms, and another division would give other shares.", "zero_of_the_shifts": "The blank only adds HfO₂ to HfO₂, which should shift nothing, yet its vacuum step lies 0.41 ± 0.05 V from that of the stack with no layer, for an unknown cause. So the zero of these shifts is unsure by about that much, and those from the blank were mostly more negative than the measured ones.", "threshold_shift_of_all_cells_V": {"mean": -1.234, "standard_error": 0.091, "cells": 128, "mean_from_the_stack_with_no_layer": -0.824}, "r2SCAN": {"vacuum_step_hafnia_less_silica_eV": -1.091, "slab_gap_eV": 4.017, "highest_filled_state_shares": {"O": 0.94, "Si": 0.04, "Hf": 0.0, "Sr": 0.01, "Mg": 0.01}, "lowest_empty_state_shares": {"O": 0.4, "Si": 0.0, "Hf": 0.6, "Sr": 0.0, "Mg": 0.0}, "threshold_shift_V": -1.7, "largest_force_left_eV_per_angstrom": 0.211, "dopants": {"Mg": {"effective_coordination_number": 4.01, "oxygen_bond_angstrom": 1.992, "share_of_its_oxygens_on_Si": 0.68, "share_of_its_oxygens_on_Hf": 0.36}, "Sr": {"effective_coordination_number": 5.67, "oxygen_bond_angstrom": 2.558, "share_of_its_oxygens_on_Si": 0.59, "share_of_its_oxygens_on_Hf": 0.59}}, "Si_O_Si_bridges": 38, "oxygens_on_one_Si": 20, "O_O_bonds": 0}, "structure_from_the_learned_potentials": {"cell_angstrom": [10.5, 10.5, 30.0], "elements": "O O O O O O Si O O O O Si O Si O O O O O O Si Si O O O Si O O Si Si O O Si O O O Si Si O O O Si O Si O Si O O O O O Si Si Si O O Si Si O Si O Si O Si O O O Si O O O Si O Hf Hf O O Hf O Hf Hf O O Hf O O Hf O O O O O Hf Hf Hf O O O O O O Hf O Hf O O O Hf O Hf O Hf Hf Hf O O Hf O O O O O O Hf O O O O O O O O Hf O O O Hf Hf O O Hf Hf O O O O Sr O O O O Sr Sr O Mg Sr O O Mg O Mg O Sr O Mg Sr Mg Mg", "tags": "011100101001001010101011100101000010110010110100011001110010010011011101122211221122222221111111222122221222111221111121211112221121122121222111111111111111111111111111", "positions_angstrom": [[5.513, 0.102, 5.788], [0.166, 10.324, 12.717], [1.545, 4.43, 11.345], [6.701, 6.434, 9.803], [1.048, 9.253, 6.552], [4.401, 6.578, 8.676], [4.32, 3.388, 9.911], [0.268, 1.223, 5.747], [8.319, 9.853, 11.854], [9.171, 1.807, 7.733], [7.974, 6.078, 5.619], [4.773, 8.858, 12.459], [6.774, 4.021, 6.597], [9.333, 6.546, 8.361], [7.661, 7.405, 12.043], [2.059, 8.61, 8.865], [9.686, 0.868, 10.23], [5.366, 3.629, 8.679], [9.449, 6.371, 10.002], [2.837, 3.448, 9.239], [5.503, 7.437, 9.57], [8.251, 4.642, 6.397], [1.884, 1.87, 11.117], [7.996, 4.83, 11.832], [4.483, 10.43, 12.264], [6.03, 10.327, 8.802], [4.247, 4.987, 6.634], [6.345, 0.172, 10.327], [10.263, 1.562, 8.886], [1.725, 8.832, 10.418], [8.074, 7.434, 7.806], [4.642, 2.486, 6.38], [9.298, 1.867, 6.113], [9.106, 3.44, 5.676], [7.02, 2.704, 10.36], [2.879, 0.58, 6.287], [6.22, 1.597, 11.122], [4.773, 4.577, 15.444], [4.71, 0.629, 8.261], [7.489, 8.835, 5.692], [2.968, 1.52, 13.274], [4.408, 0.924, 6.672], [0.072, 8.986, 10.557], [3.176, 0.916, 11.761], [7.22, 0.104, 7.749], [6.94, 0.186, 17.132], [5.75, 8.758, 8.565], [9.016, 5.047, 7.787], [2.831, 7.26, 6.731], [4.46, 1.913, 10.786], [2.527, 10.08, 10.97], [1.318, 0.357, 6.667], [1.547, 7.996, 7.458], [1.606, 3.218, 10.288], [6.113, 9.298, 17.012], [3.636, 5.756, 15.209], [7.268, 7.373, 6.372], [4.265, 6.544, 7.054], [10.059, 6.521, 12.42], [5.257, 3.793, 7.066], [1.049, 0.831, 8.204], [7.721, 8.768, 12.891], [5.643, 7.14, 6.412], [7.098, 10.354, 6.137], [4.775, 4.488, 10.956], [4.896, 7.966, 11.056], [0.276, 7.023, 7.74], [9.815, 10.215, 11.356], [6.186, 9.003, 13.313], [0.26, 3.034, 9.416], [8.124, 0.929, 5.475], [8.682, 6.255, 11.606], [2.269, 9.999, 20.867], [0.441, 1.991, 24.094], [0.442, 7.246, 24.093], [5.694, 3.144, 24.516], [9.122, 10.04, 20.792], [9.96, 9.325, 15.553], [9.196, 8.396, 24.517], [9.193, 9.831, 22.989], [0.465, 0.792, 20.208], [8.107, 2.931, 17.422], [2.187, 8.394, 24.519], [7.441, 7.247, 24.098], [7.441, 0.742, 22.508], [3.941, 0.742, 22.506], [2.192, 4.58, 22.996], [5.692, 8.395, 24.525], [9.192, 5.953, 24.466], [7.36, 4.658, 18.937], [5.727, 5.244, 20.92], [0.559, 9.633, 18.952], [2.538, 8.648, 18.888], [9.434, 2.196, 16.058], [7.294, 0.977, 20.459], [9.147, 4.75, 20.859], [7.445, 3.468, 22.701], [3.942, 5.993, 22.511], [0.445, 5.985, 22.513], [10.408, 1.804, 18.487], [0.443, 3.459, 22.704], [3.941, 7.244, 24.097], [5.689, 0.704, 24.463], [2.191, 9.829, 22.988], [2.212, 4.774, 20.938], [0.442, 8.709, 22.694], [2.194, 5.952, 24.467], [5.693, 4.584, 22.992], [8.598, 8.611, 14.244], [3.874, 0.87, 20.358], [2.644, 8.127, 17.052], [5.691, 9.832, 22.993], [9.196, 4.582, 22.995], [7.527, 6.032, 20.364], [7.22, 7.683, 19.182], [8.984, 2.087, 20.53], [5.847, 3.457, 17.931], [5.722, 10.112, 20.842], [2.19, 3.141, 24.524], [4.248, 4.54, 18.724], [3.942, 3.467, 22.707], [0.644, 3.269, 16.093], [0.192, 4.701, 18.733], [3.89, 5.777, 20.244], [9.506, 7.198, 20.192], [9.191, 0.701, 24.461], [3.943, 8.715, 22.708], [0.441, 0.735, 22.509], [7.578, 10.461, 18.698], [3.891, 10.239, 18.742], [7.441, 5.994, 22.513], [8.825, 2.784, 14.326], [9.091, 8.801, 19.122], [9.192, 3.143, 24.521], [5.69, 5.953, 24.465], [2.225, 1.837, 19.822], [7.442, 1.998, 24.09], [0.494, 5.781, 20.382], [7.441, 8.716, 22.706], [2.19, 0.699, 24.46], [3.941, 1.994, 24.092], [9.198, 3.428, 19.046], [1.918, 7.51, 11.353], [0.935, 8.222, 14.777], [8.24, 0.312, 16.156], [0.302, 0.621, 15.675], [2.033, 1.634, 17.221], [5.962, 1.492, 17.01], [5.728, 2.102, 19.764], [1.898, 6.788, 19.411], [5.984, 4.998, 16.495], [5.034, 1.426, 14.49], [3.682, 5.735, 12.557], [6.489, 1.738, 12.688], [7.348, 3.472, 13.187], [7.126, 7.179, 16.603], [3.773, 8.094, 13.464], [4.117, 3.308, 16.302], [0.558, 8.187, 12.888], [9.292, 8.316, 17.156], [2.855, 7.793, 15.169], [4.273, 7.634, 19.576], [0.687, 2.198, 13.408], [5.46, 4.092, 14.055], [0.716, 6.061, 10.928], [2.034, 5.175, 17.143], [5.624, 8.979, 19.066], [6.712, 4.583, 10.277]]}, "structure_after_r2SCAN": {"cell_angstrom": [10.5, 10.5, 30.0], "elements": "O O O O O O Si O O O O Si O Si O O O O O O Si Si O O O Si O O Si Si O O Si O O O Si Si O O O Si O Si O Si O O O O O Si Si Si O O Si Si O Si O Si O Si O O O Si O O O Si O Hf Hf O O Hf O Hf Hf O O Hf O O Hf O O O O O Hf Hf Hf O O O O O O Hf O Hf O O O Hf O Hf O Hf Hf Hf O O Hf O O O O O O Hf O O O O O O O O Hf O O O Hf Hf O O Hf Hf O O O O Sr O O O O Sr Sr O Mg Sr O O Mg O Mg O Sr O Mg Sr Mg Mg", "tags": "011100101001001010101011100101000010110010110100011001110010010011011101122211221122222221111111222122221222111221111121211112221121122121222111111111111111111111111111", "positions_angstrom": [[5.513, 0.102, 5.788], [-0.044, 10.616, 12.885], [1.562, 4.324, 11.37], [6.728, 6.427, 9.768], [1.048, 9.253, 6.552], [4.401, 6.578, 8.676], [4.329, 3.415, 9.908], [0.268, 1.223, 5.747], [8.372, 9.657, 11.691], [9.171, 1.807, 7.733], [7.974, 6.078, 5.619], [4.856, 8.949, 12.393], [6.774, 4.021, 6.597], [9.333, 6.546, 8.361], [7.728, 7.218, 12.121], [2.059, 8.61, 8.865], [9.726, 0.794, 10.201], [5.366, 3.629, 8.679], [9.518, 6.421, 9.982], [2.837, 3.448, 9.239], [5.533, 7.433, 9.545], [8.251, 4.642, 6.397], [1.954, 1.771, 11.035], [8.147, 4.729, 11.641], [4.659, 10.545, 12.269], [6.03, 10.327, 8.802], [4.247, 4.987, 6.634], [6.379, 0.17, 10.316], [10.263, 1.562, 8.886], [1.889, 8.806, 10.45], [8.074, 7.434, 7.806], [4.642, 2.486, 6.38], [9.298, 1.867, 6.113], [9.106, 3.44, 5.676], [7.094, 2.673, 10.166], [2.879, 0.58, 6.287], [6.332, 1.634, 11.045], [5.088, 4.884, 15.208], [4.71, 0.629, 8.261], [7.489, 8.835, 5.692], [3.069, 1.6, 13.228], [4.408, 0.924, 6.672], [0.295, 9.026, 10.886], [3.304, 0.948, 11.745], [7.22, 0.104, 7.749], [7.305, 0.607, 16.753], [5.75, 8.758, 8.565], [9.016, 5.047, 7.787], [2.831, 7.26, 6.731], [4.531, 1.95, 10.771], [2.738, 10.018, 11.01], [1.318, 0.357, 6.667], [1.547, 7.996, 7.458], [1.635, 3.146, 10.276], [6.471, 9.734, 16.669], [3.89, 6.003, 15.072], [7.268, 7.373, 6.372], [4.265, 6.544, 7.054], [10.189, 6.388, 12.358], [5.257, 3.793, 7.066], [1.049, 0.831, 8.204], [7.783, 8.666, 12.819], [5.643, 7.14, 6.412], [7.098, 10.354, 6.137], [4.813, 4.516, 10.925], [4.964, 8.009, 11.018], [0.276, 7.023, 7.74], [9.842, 10.268, 11.44], [6.265, 8.952, 13.236], [0.262, 3.017, 9.438], [8.124, 0.929, 5.475], [8.796, 6.168, 11.565], [2.71, 10.586, 20.458], [0.872, 2.62, 23.688], [0.873, 7.875, 23.686], [6.125, 3.773, 24.11], [9.522, 10.652, 20.4], [10.171, 9.756, 15.066], [9.626, 9.025, 24.111], [9.624, 10.46, 22.583], [0.853, 1.425, 19.815], [8.41, 3.335, 17.229], [2.618, 9.023, 24.113], [7.872, 7.876, 23.692], [7.872, 1.371, 22.102], [4.372, 1.371, 22.1], [2.623, 5.209, 22.59], [6.123, 9.024, 24.119], [9.623, 6.582, 24.06], [7.817, 5.308, 18.514], [6.163, 5.846, 20.522], [0.957, 10.273, 18.599], [2.935, 9.288, 18.578], [9.815, 2.553, 15.918], [7.748, 1.519, 20.059], [9.581, 5.358, 20.474], [7.876, 4.097, 22.295], [4.373, 6.622, 22.105], [0.876, 6.614, 22.107], [10.768, 2.397, 18.091], [0.874, 4.088, 22.298], [4.372, 7.873, 23.691], [6.12, 1.333, 24.057], [2.622, 10.458, 22.581], [2.634, 5.414, 20.513], [0.873, 9.338, 22.288], [2.625, 6.581, 24.061], [6.124, 5.214, 22.586], [8.68, 8.628, 14.151], [4.308, 1.514, 19.962], [2.973, 9.358, 16.652], [6.122, 10.461, 22.587], [9.626, 5.211, 22.589], [7.961, 6.645, 19.977], [7.625, 8.286, 18.856], [9.418, 2.688, 20.199], [6.288, 3.875, 17.581], [6.163, 10.71, 20.46], [2.621, 3.77, 24.118], [4.717, 5.077, 18.383], [4.373, 4.096, 22.3], [1.075, 3.522, 15.668], [0.547, 5.276, 18.343], [4.338, 6.356, 19.823], [9.931, 7.798, 19.814], [9.622, 1.33, 24.055], [4.374, 9.344, 22.302], [0.872, 1.364, 22.103], [7.999, 10.98, 18.296], [4.36, 10.846, 18.412], [7.872, 6.623, 22.107], [9.092, 3.15, 14.228], [9.504, 9.382, 18.724], [9.623, 3.772, 24.115], [6.121, 6.582, 24.059], [2.634, 2.425, 19.386], [7.873, 2.627, 23.684], [0.919, 6.408, 19.938], [7.872, 9.345, 22.3], [2.621, 1.328, 24.054], [4.372, 2.623, 23.686], [9.554, 4.044, 18.74], [2.064, 7.39, 11.244], [1.092, 8.43, 14.571], [8.552, 0.721, 15.726], [0.586, 0.96, 15.432], [2.433, 1.563, 16.762], [6.348, 1.916, 16.659], [6.156, 2.672, 19.407], [2.272, 7.393, 18.864], [6.383, 5.366, 16.099], [5.201, 1.641, 14.362], [3.854, 5.89, 12.51], [6.708, 1.835, 12.585], [7.536, 3.584, 13.125], [7.531, 7.57, 16.31], [3.785, 8.247, 13.339], [4.517, 3.624, 16.132], [0.693, 8.001, 12.765], [9.653, 8.857, 16.808], [2.973, 8.219, 15.087], [4.657, 8.216, 19.161], [0.86, 2.551, 13.27], [5.642, 4.301, 13.801], [0.828, 5.968, 10.82], [2.484, 5.018, 16.956], [6.024, 9.546, 18.708], [6.76, 4.56, 10.189]]}, "run_times": ["melt and quench of 2 cells with the learned potential PET-MAD, 64 runs (168 atoms): 3,238 to 5,884 s each on 4 vCPUs (AMD EPYC, Intel Xeon).", "r²SCAN relaxation, 128 runs (168 atoms): 125 to 979 s each on 16 vCPUs (AMD EPYC, Intel Xeon).", "HSE06 single point, 4 runs (168 atoms): 448 to 914 s each on 16 vCPUs (AMD EPYC, Intel Xeon)."]}